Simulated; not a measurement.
{"formula": "YB6", "space_group": "Pm-3m", "property": "relaxed structure and ground state", "method": {"name": "revPBE", "program": "dft", "in_general": "The crystal is relaxed with density functional theory in a plane-wave PAW code, using revPBE, a GGA functional, with spin. DFT starts from a learned potential's guess (PET-MAD or PET-OMat) where that lies near the starting structure, and from the starting structure too where the guess goes far. A few collinear magnetic orders are tried wherever a moment survives, and the relaxation keeps the starting symmetry unless such an order lowers it. All this is at 0 K, for perfectly ordered crystals, without zero-point energy, spin–orbit coupling, a Hubbard U or long-range dispersion forces."}, "values": {"volume_Å3_per_atom": 9.98, "density_g_per_cm3": 3.65, "formation_energy_eV_per_atom": -0.4, "band_gap_eV": 0.0, "magnetic_order": "none"}, "structure": {"cell": {"a": 4.119}, "sites": [["Y", "1a", 0, 0, 0], ["B", "6f", 0.1988, 0.5, 0.5]], "relaxed_in": "revPBE", "starting_structure": "a calculated one from the Materials Project", "before_relaxation": {"space_group": "Pm-3m", "cell": {"a": 4.09}, "sites": [["Y", "1a", 0, 0, 0], ["B", "6f", 0.1989, 0.5, 0.5]]}}, "notes_on_the_results": {"notes": ["Relaxed YB₆: space group Pm-3m, 7 atoms in the primitive cell, 9.98 Å³ per atom, 3.65 g/cm³", "Neighbours: Y has 24 B at 3.03 Å. B has 5 B (1 at 1.64 and 4 at 1.75 Å) and 4 Y at 3.03 Å.", "Formation energy: −0.400 eV per atom, from hcp Y (space group P6_3/mmc) and α-rhombohedral B (space group R-3m).", "Magnetism: no moments survive from a start with parallel spins.", "Band gap (revPBE): none, so it is a metal. The density of states at the Fermi level, averaged over about 0.1 eV, is 0.12 per eV per atom."]}, "run_times": {"this_calculation": ["revPBE single point, 4 runs (7 atoms): from 1 s (1,372 k-points) to 2 s (500 k-points, spin-polarised, light settings) on 4 vCPUs (AMD EPYC), summing to 6 s.", "revPBE relaxation (7 atoms, 9×9×9 k-mesh, 6 steps): 4 s on 4 vCPUs (AMD EPYC).", "revPBE single point with band energies (7 atoms, 686 k-points, bands at 118 k-points): 3 s on 4 vCPUs (AMD EPYC).", "Together these used 52 vCPU-seconds."]}}